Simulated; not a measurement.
{"material": "amorphous Si₀.₉Ge₀.₁O₂ on Si", "family": "amorphous insulators on silicon, germanium and other cubic channels", "design": {"channel": "Si", "host": "Si", "guest": "Ge", "share": 0.1, "nitrogen": 0}, "what": "one cell of amorphous Si₀.₉Ge₀.₁O₂", "formula": "Ge4O78Si35", "method": "Quenched from the melt with the learned potential PET-MAD, which also gave the vibrations, and relaxed with its cell in r²SCAN (our DFT code). The gap with vibrations is from one snapshot, so its difference from the gap at rest is noisy. A gap is at Γ. It passes over one filled level for every 20 anions, and up to as many empty ones that are spread over fewer than ten atoms. The optical permittivity is from r²SCAN in VASP.", "check_against_measurements": {"summary": "This method failed its check, against internal photoemission from one group on 12 channels and photoemission from seven groups on silicon. Between channels, a change in the insulator's conduction edge over the channel's valence edge was 0.68 eV off (root mean square), where 0.5 was allowed and predicting no change gives 0.70. A change of insulator was 0.69 eV off for electrons, against 0.64, and 0.87 for holes, against 0.92. Without silica, both were about twice as far off as predicting no change. Against internal photoemission, the conduction edges of insulators other than silica lay 0.5 eV too low on silicon, on average, and 0.5 eV too high on germanium. Barriers for holes were 0.7 eV too high on average, and Al₂O₃'s and HfO₂'s on silicon 0.9 to 2.3 eV too high. Nine of the alloy channels weren't compared, SiGe among them. The channel's gap, which the barrier for electrons subtracts, is unchecked, as are the density, the permittivity and the bonds.", "properties": {}}, "caveats": ["By our own rule, a cell is partly crystallised if its cations' strongest Bragg peak is over half a perfect crystal's. Glassy ones have 0.15 to 0.4 of it, and some lie between.", "The hybrid's gaps of these glasses can miss those of real films by about 2 eV either way. Silica's is 9.9 eV against a measured 8.9 (Afanas'ev and Stesmans, 2000)."], "quench_ps": 13.8, "partly_crystallised": false, "density_g_cm3": 2.408, "optical_permittivity_zz": 2.173, "gap_ev": {"r2scan": 5.282, "hse06": 6.431, "dielectric_dependent_pbe0": 9.433, "dielectric_dependent_pbe0_with_vibrations": 9.105}, "cations": {"Ge": {"anions_around": 4.0, "median_bond_angstrom": 1.747}, "Si": {"anions_around": 4.029, "median_bond_angstrom": 1.619}}, "largest_force_left_ev_angstrom": 0.046, "structure_from_learned_potential": {"lattice_angstrom": [[12.035, 0.0, 0.0], [0.0, 12.035, 0.0], [0.0, 0.0, 12.035]], "sites_fractional": [["O", 0.5997, 0.2298, 0.8831], ["Si", 0.0615, 0.9337, 0.2281], ["O", 0.5083, 0.5536, 0.954], ["O", 0.7978, 0.8066, 0.8684], ["Si", 0.8228, 0.9212, 0.1965], ["O", 0.9727, 0.6971, 0.3477], ["Si", 0.8208, 0.4781, 0.7793], ["O", 0.7271, 0.8879, 0.1073], ["O", 0.527, 0.9866, 0.5127], ["Ge", 0.0797, 0.1617, 0.8633], ["O", 0.4546, 0.3186, 0.7364], ["O", 0.1962, 0.0783, 0.8476], ["O", 0.3556, 0.4705, 0.3078], ["O", 0.0428, 0.8595, 0.5216], ["O", 0.166, 0.9771, 0.1531], ["O", 0.0757, 0.2744, 0.7744], ["O", 0.9537, 0.8987, 0.1575], ["O", 0.83, 0.587, 0.8603], ["Si", 0.6154, 0.0765, 0.4791], ["Si", 0.8387, 0.1256, 0.5443], ["O", 0.1446, 0.5836, 0.9823], ["O", 0.8432, 0.1817, 0.6658], ["O", 0.6372, 0.6375, 0.5641], ["O", 0.68, 0.828, 0.6856], ["O", 0.355, 0.1423, 0.4467], ["Si", 0.6856, 0.5122, 0.5699], ["Si", 0.504, 0.6756, 0.8923], ["O", 0.9955, 0.6825, 0.6493], ["Si", 0.4427, 0.4524, 0.0197], ["Ge", 0.2971, 0.7813, 0.7898], ["O", 0.7523, 0.6454, 0.3282], ["Si", 0.3181, 0.6144, 0.5975], ["O", 0.1804, 0.6088, 0.3261], ["Ge", 0.7589, 0.1453, 0.3074], ["Si", 0.6568, 0.7753, 0.0706], ["O", 0.8286, 0.0529, 0.2206], ["O", 0.4305, 0.3399, 0.9483], ["Si", 0.106, 0.6338, 0.7091], ["O", 0.1634, 0.0507, 0.5069], ["Si", 0.7838, 0.3434, 0.1558], ["O", 0.1318, 0.3979, 0.1144], ["O", 0.3337, 0.9212, 0.8038], ["O", 0.4006, 0.342, 0.5272], ["Si", 0.7824, 0.879, 0.7562], ["O", 0.7386, 0.4724, 0.4519], ["Si", 0.4579, 0.8783, 0.4808], ["O", 0.4984, 0.4199, 0.1387], ["Si", 0.3135, 0.0556, 0.7887], ["O", 0.5865, 0.4292, 0.6039], ["Si", 0.715, 0.2947, 0.908], ["Si", 0.2273, 0.8564, 0.1399], ["O", 0.0422, 0.6489, 0.1544], ["O", 0.3895, 0.5154, 0.6535], ["O", 0.3311, 0.9223, 0.4971], ["O", 0.8933, 0.8705, 0.681], ["Si", 0.4453, 0.244, 0.4479], ["Si", 0.4712, 0.2544, 0.8528], ["O", 0.9714, 0.0747, 0.8181], ["O", 0.5492, 0.6755, 0.7642], ["O", 0.4732, 0.2958, 0.3258], ["O", 0.4747, 0.8435, 0.3515], ["O", 0.7141, 0.2554, 0.2305], ["Si", 0.0497, 0.4017, 0.8272], ["O", 0.3195, 0.4929, 0.0501], ["O", 0.1404, 0.8121, 0.2539], ["O", 0.3581, 0.8574, 0.1606], ["O", 0.6431, 0.0678, 0.3472], ["O", 0.8466, 0.7549, 0.5034], ["O", 0.3776, 0.6735, 0.255], ["O", 0.9683, 0.7201, 0.9661], ["Si", 0.3146, 0.5924, 0.3414], ["Si", 0.0821, 0.6818, 0.2754], ["Si", 0.9457, 0.7902, 0.5889], ["O", 0.9492, 0.0528, 0.5316], ["O", 0.9734, 0.4005, 0.9471], ["O", 0.727, 0.0501, 0.5476], ["O", 0.173, 0.787, 0.0408], ["O", 0.8109, 0.2043, 0.8827], ["O", 0.5613, 0.1977, 0.5012], ["Si", 0.0506, 0.9873, 0.4793], ["Si", 0.4763, 0.4201, 0.2714], ["Si", 0.4499, 0.7837, 0.2349], ["Si", 0.0796, 0.6856, 0.0298], ["O", 0.3418, 0.7291, 0.663], ["O", 0.4066, 0.1354, 0.8467], ["O", 0.8115, 0.8486, 0.3091], ["O", 0.9302, 0.4108, 0.7534], ["O", 0.5775, 0.7681, 0.9612], ["O", 0.5046, 0.7888, 0.5654], ["O", 0.7692, 0.46, 0.2229], ["O", 0.7209, 0.4016, 0.8285], ["O", 0.5742, 0.5015, 0.3195], ["O", 0.8278, 0.196, 0.4275], ["O", 0.9139, 0.3073, 0.1544], ["Si", 0.7085, 0.517, 0.3285], ["Si", 0.1951, 0.4624, 0.011], ["Ge", 0.0213, 0.3201, 0.0568], ["Si", 0.4589, 0.402, 0.633], ["O", 0.0375, 0.9911, 0.3432], ["O", 0.3744, 0.7148, 0.8935], ["O", 0.7668, 0.009, 0.7862], ["O", 0.7583, 0.688, 0.0453], ["O", 0.3482, 0.6262, 0.4664], ["O", 0.0885, 0.5265, 0.7813], ["O", 0.728, 0.3408, 0.0344], ["Si", 0.848, 0.118, 0.7871], ["Si", 0.2957, 0.0506, 0.5276], ["O", 0.5654, 0.7586, 0.1711], ["O", 0.158, 0.7373, 0.7859], ["Si", 0.839, 0.6966, 0.9339], ["O", 0.1781, 0.3893, 0.9018], ["Si", 0.843, 0.7333, 0.3714], ["Si", 0.5938, 0.7323, 0.6483], ["O", 0.1863, 0.5966, 0.6065], ["O", 0.7809, 0.5213, 0.6598], ["O", 0.061, 0.1882, 0.0072], ["O", 0.3182, 0.0813, 0.6559]]}, "structure_after_r2scan": {"lattice_angstrom": [[12.086, -0.212, -0.043], [-0.212, 12.033, -0.073], [-0.043, -0.073, 11.962]], "sites_fractional": [["O", 0.5944, 0.2312, 0.8838], ["Si", 0.0695, 0.933, 0.2306], ["O", 0.508, 0.5589, 0.9523], ["O", 0.7996, 0.804, 0.8719], ["Si", 0.8323, 0.9209, 0.1989], ["O", 0.9759, 0.6959, 0.3476], ["Si", 0.818, 0.4803, 0.7795], ["O", 0.7343, 0.8893, 0.1096], ["O", 0.5207, 0.9955, 0.5135], ["Ge", 0.0788, 0.1646, 0.8615], ["O", 0.4497, 0.3125, 0.7325], ["O", 0.191, 0.0825, 0.8356], ["O", 0.3528, 0.4698, 0.3046], ["O", 0.0447, 0.8582, 0.5273], ["O", 0.175, 0.9781, 0.1576], ["O", 0.0653, 0.2734, 0.7694], ["O", 0.9611, 0.8995, 0.158], ["O", 0.8332, 0.5847, 0.8672], ["Si", 0.6142, 0.0813, 0.4767], ["Si", 0.841, 0.1243, 0.546], ["O", 0.1427, 0.5864, 0.9755], ["O", 0.8511, 0.179, 0.6692], ["O", 0.6282, 0.6388, 0.5606], ["O", 0.6849, 0.8248, 0.6846], ["O", 0.3537, 0.1376, 0.4416], ["Si", 0.6787, 0.5167, 0.5724], ["Si", 0.504, 0.6806, 0.8922], ["O", 0.9945, 0.6777, 0.6482], ["Si", 0.4398, 0.4577, 0.0159], ["Ge", 0.2977, 0.7801, 0.7905], ["O", 0.7544, 0.643, 0.3264], ["Si", 0.3169, 0.61, 0.5973], ["O", 0.1825, 0.6096, 0.3288], ["Ge", 0.7653, 0.142, 0.3089], ["Si", 0.6597, 0.777, 0.0731], ["O", 0.8405, 0.0521, 0.2271], ["O", 0.4272, 0.3447, 0.9435], ["Si", 0.1057, 0.6309, 0.7036], ["O", 0.163, 0.0515, 0.5177], ["Si", 0.7846, 0.3403, 0.1567], ["O", 0.1297, 0.4058, 0.1109], ["O", 0.3262, 0.9225, 0.8049], ["O", 0.3986, 0.3385, 0.5217], ["Si", 0.7862, 0.8752, 0.7593], ["O", 0.7339, 0.4745, 0.4562], ["Si", 0.4556, 0.8818, 0.4827], ["O", 0.4934, 0.4248, 0.1352], ["Si", 0.3107, 0.0559, 0.7874], ["O", 0.58, 0.4315, 0.6072], ["Si", 0.7127, 0.2937, 0.9081], ["Si", 0.2327, 0.8581, 0.1419], ["O", 0.0485, 0.645, 0.1544], ["O", 0.3801, 0.5081, 0.6541], ["O", 0.3278, 0.9197, 0.4963], ["O", 0.8979, 0.8661, 0.6871], ["Si", 0.4435, 0.2425, 0.4407], ["Si", 0.4676, 0.2553, 0.8523], ["O", 0.9671, 0.0738, 0.8269], ["O", 0.5469, 0.6777, 0.7635], ["O", 0.4661, 0.2951, 0.3176], ["O", 0.4767, 0.8458, 0.3539], ["O", 0.7181, 0.2463, 0.228], ["Si", 0.0438, 0.4008, 0.8213], ["O", 0.3181, 0.4989, 0.0432], ["O", 0.1451, 0.8117, 0.2553], ["O", 0.3629, 0.8579, 0.1622], ["O", 0.6478, 0.0632, 0.3466], ["O", 0.8485, 0.7512, 0.5044], ["O", 0.3796, 0.6732, 0.2549], ["O", 0.9689, 0.723, 0.9724], ["Si", 0.3158, 0.5915, 0.3411], ["Si", 0.0857, 0.6804, 0.2773], ["Si", 0.9471, 0.787, 0.5925], ["O", 0.944, 0.0448, 0.5296], ["O", 0.9693, 0.3974, 0.9418], ["O", 0.7223, 0.0575, 0.5504], ["O", 0.1765, 0.7886, 0.041], ["O", 0.805, 0.2028, 0.8837], ["O", 0.5622, 0.2031, 0.4898], ["Si", 0.0506, 0.9855, 0.4845], ["Si", 0.4717, 0.4208, 0.2681], ["Si", 0.4527, 0.7851, 0.2358], ["Si", 0.0813, 0.686, 0.0297], ["O", 0.3453, 0.7235, 0.6663], ["O", 0.4014, 0.1356, 0.8533], ["O", 0.8205, 0.8466, 0.3103], ["O", 0.9241, 0.4144, 0.7473], ["O", 0.5816, 0.7725, 0.9619], ["O", 0.5042, 0.7967, 0.569], ["O", 0.7685, 0.454, 0.2283], ["O", 0.72, 0.3991, 0.8276], ["O", 0.5729, 0.4998, 0.3193], ["O", 0.8344, 0.1961, 0.43], ["O", 0.9142, 0.3099, 0.1523], ["Si", 0.707, 0.5148, 0.3304], ["Si", 0.1929, 0.4671, 0.0054], ["Ge", 0.0199, 0.3227, 0.0535], ["Si", 0.4525, 0.399, 0.6318], ["O", 0.0457, 0.9873, 0.3476], ["O", 0.3767, 0.7206, 0.8956], ["O", 0.7673, 0.0046, 0.7871], ["O", 0.7571, 0.6882, 0.049], ["O", 0.3531, 0.6223, 0.4674], ["O", 0.0907, 0.5222, 0.7735], ["O", 0.7268, 0.3407, 0.0353], ["Si", 0.8473, 0.1164, 0.7905], ["Si", 0.2963, 0.0485, 0.5276], ["O", 0.5674, 0.7614, 0.1729], ["O", 0.1589, 0.7346, 0.783], ["Si", 0.8398, 0.6967, 0.9393], ["O", 0.1728, 0.3897, 0.8977], ["Si", 0.8475, 0.7312, 0.3713], ["Si", 0.591, 0.7342, 0.6472], ["O", 0.1842, 0.5973, 0.5991], ["O", 0.7715, 0.5323, 0.666], ["O", 0.0644, 0.1925, 0.0064], ["O", 0.3276, 0.0808, 0.6553]]}, "run_times": ["r²SCAN and HSE06 on the channel's crystal in our DFT code (8 atoms): 26 s on 16 vCPUs (Intel Xeon).", "melt, quench and vibrations of the glass with PET-MAD, 6 runs (117 atoms): 914 to 1,904 s each on 4 vCPUs (AMD EPYC, Intel Xeon).", "r²SCAN relaxation of the glass in our DFT code, 6 runs (117 atoms): 102 to 720 s each on 16 vCPUs (AMD EPYC, Intel Xeon).", "levels of the glass in our DFT code, once with HSE06 and twice with dielectric-dependent PBE0, 6 runs (117 atoms): 226 to 558 s each on 16 vCPUs (AMD EPYC, Intel Xeon).", "melt and quench of the insulator on the channel with PET-MAD, 10 runs (230 atoms): 551 to 1,317 s each on 16 vCPUs (AMD EPYC, Intel Xeon).", "r²SCAN relaxation of the stack in our DFT code, 10 runs (230 atoms): 90 to 195 s each on 16 vCPUs (AMD EPYC, Intel Xeon)."]}